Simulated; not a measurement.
{"formula": "KSeO2F", "space_group": "P2_1/m", "property": "Seebeck coefficient against doping and temperature", "of": {"carriers": "electrons"}, "method": {"name": "Boltzmann equation at a constant relaxation time, on r²SCAN's bands with spin–orbit coupling", "program": "The DFT code and BoltzTraP2 26.3.1", "known_error": "In our only tests with gaps over 1 eV in r²SCAN, on three oxides and TiCoSb, whose gaps reach 2.2 eV, it fell short of all 14 measured coefficients, typically by a third."}, "notes": ["BoltzTraP2 interpolated the bands from 456 k-points that symmetry leaves distinct, and misses further points near the edges by about 1 meV.", "Each mass is that of one parabolic band with as many electrons and the same conductivity or Seebeck coefficient.", "While one sign of carrier conducts, the coefficient depends on how the relaxation time changes with energy, and not on its length. The second set of values has scattering in proportion to the density of states, which in doped crystals missed measurements by more, nearly always falling short, and sometimes had the wrong sign.", "Doping only moves the Fermi level in the static crystal's bands, which is crude at 10²¹ per cm³. Phonon drag and polarons are left out, and whether the crystal can be so doped or so heated isn't calculated.", "The remaining notes are on the crystal's structure and ground state.", "The gap in r²SCAN is typically 20 to 30% too narrow, by our tests."], "caution": "Some of these results are doubtful; see the notes after them.", "structure": {"cell": {"a": 4.532, "b": 5.991, "c": 7.171, "beta": 109.75}, "sites": [["K", "2e", 0.1537, 0.25, 0.3237], ["Se", "2e", 0.4394, 0.25, 0.8477], ["O", "4f", 0.3622, 0.03, 0.7028], ["F", "2e", 0.0664, 0.25, 0.9117]], "relaxed_in": "r²SCAN", "starting_structure": "a calculated one from the Materials Project"}, "values": {"net_doping_per_cm3": [1e+18, 1e+19, 1e+20, 1e+21], "seebeck_coefficient_microvolt_per_K": {"300 K": [-655, -456, -261, -100], "600 K": [-740, -542, -345, -158], "900 K": [-780, -581, -383, -188]}, "seebeck_coefficient_with_scattering_by_density_of_states_microvolt_per_K": {"300 K": [-618, -420, -226, -59], "600 K": [-710, -512, -316, -148], "900 K": [-773, -575, -378, -197]}, "seebeck_coefficient_by_axis_microvolt_per_K": {"best conducting": {"300 K": [-657, -459, -263, -103], "600 K": [-743, -545, -348, -161], "900 K": [-782, -584, -386, -190]}, "second": {"300 K": [-622, -423, -226, -31], "600 K": [-669, -470, -271, -65], "900 K": [-693, -494, -295, -88]}, "third": {"300 K": [-677, -481, -308, -154], "600 K": [-764, -566, -367, -150], "900 K": [-766, -567, -367, -153]}}, "conductivity_over_relaxation_time_1e18_per_ohm_m_s": {"300 K": [0.023, 0.23, 2.3, 22], "600 K": [0.022, 0.22, 2.2, 21], "900 K": [0.021, 0.21, 2.1, 21]}, "conductivity_over_relaxation_time_by_axis_1e18_per_ohm_m_s": {"best conducting": {"300 K": [0.066, 0.66, 6.5, 63], "600 K": [0.064, 0.64, 6.3, 62], "900 K": [0.062, 0.62, 6.2, 61]}, "second": {"300 K": [0.0045, 0.045, 0.43, 2.6], "600 K": [0.0028, 0.028, 0.27, 1.7], "900 K": [0.0018, 0.018, 0.18, 1.2]}, "third": {"300 K": [0.00019, 0.0018, 0.017, 0.31], "600 K": [0.00024, 0.0024, 0.025, 0.28], "900 K": [0.00024, 0.0024, 0.024, 0.23]}}, "fermi_level_above_the_conduction_band_bottom_eV": {"300 K": [-0.14, -0.08, -0.01, 0.09], "600 K": [-0.32, -0.2, -0.08, 0.07], "900 K": [-0.53, -0.35, -0.17, 0.04]}, "conductivity_mass_in_electron_masses": {"300 K": [1.2, 1.2, 1.2, 1.3], "600 K": [1.3, 1.3, 1.3, 1.3], "900 K": [1.3, 1.3, 1.3, 1.4]}, "seebeck_mass_in_electron_masses": {"300 K": [3.5, 3.5, 3.4, 3.6], "600 K": [3.4, 3.4, 3.4, 3.3], "900 K": [3.1, 3.1, 3.0, 2.9]}, "highest_power_factor_over_relaxation_time_1e10_W_per_m_K2_s": {"300 K": 22, "600 K": 54, "900 K": 73}, "doping_at_that_power_factor_per_cm3": {"300 K": 1e+21, "600 K": 1e+21, "900 K": 1e+21}, "seebeck_coefficient_at_that_power_factor_microvolt_per_K": {"300 K": -100, "600 K": -158, "900 K": -188}, "gap_of_these_bands_eV": 3.85}, "ground_state": {"method": "r²SCAN", "program": "dft", "energy_above_hull_meV_per_atom": 0, "magnetic_order": "none"}, "notes_on_the_results": {"notes": ["The bands have a gap of 3.85 eV, against a gap of 3.85 eV without spin–orbit coupling.", "Within 0.3 eV of their bottom, the conduction bands have minima at the zone-boundary point k = (0.5, 0, −0.5) (one valley), at the zone-boundary point k = (0.5, 0.5, 0) (one valley, 0.11 eV higher) and at the zone-boundary point k = (0.5, 0, 0) (one valley, 0.11 eV higher). Here k is in the reciprocal axes of the conventional cell. Valleys with a barrier of under 15 meV between them count as one.", "The values without an axis are for grains of all orientations side by side. In so low a symmetry the axes are the conductivity's principal ones, which are found anew at each doping and temperature. It can conduct under 5% as well along the second and along the third as it does at best, so the coefficient there is of little use.", "The highest power factor is sought among the dopings of 10¹⁷ to 10²¹ per cm³ that give the coefficient the carriers' own sign, and leave the Fermi level within 0.5 eV of the gap. At 300, 600 and 900 K it is still rising at one of those limits."]}, "run_times": {"this_property": ["r²SCAN+SOC single point with band energies, 3 runs (10 atoms, 60 k-points): from 13 s (bands at 66 k-points) to 31 s (bands at 259 k-points) on 16 vCPUs (AMD EPYC), summing to 60 s.", "BoltzTraP2, band interpolation and Boltzmann transport (10 atoms, 8 bands, 456 irreducible k-points): 6 s on 4 vCPUs (Intel Xeon).", "BoltzTraP2, band interpolation and search for valleys (10 atoms, 8 bands, 456 irreducible k-points): 3 s on 4 vCPUs (Intel Xeon).", "Together these used 17 vCPU-minutes."]}}